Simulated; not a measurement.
{"formula": "La3Au2Ga9", "space_group": "Immm", "property": "orbital make-up of the electronic states", "method": {"name": "r²SCAN, with Löwdin's projections of the states", "program": "our DFT code", "known_error": "In our tests on 61 crystals, our DFT code and VASP agreed within 0.05 eV on a centre and 1 point on a share nine times in ten, but another choice of orbitals often changes a share by 10 to 60% of itself, and typically moves a centre by 0.1 eV, or by 0.3 for an early metal's d and 0.7 for a metal's p."}, "notes": ["Our DFT code projects the states on free atoms' orbitals, made orthogonal by Löwdin's method, and our own script averages over energy, so counts and shares are approximate.", "A shell's centre is the mean energy of the middle 80% of its filled states, over all its element's atoms, and its marks are the means around their 10% and 90% points. Its count includes its share of the bonds, so a formally empty shell has one too.", "Energies are from the Fermi level, and states are counted down to −12 eV, or −17 for La 5d, Ga 4s and Ga 4p. A shell may have gaps between its marks, so its centre is a mean and needn't be a level. Weight in a distant band can pull a mark far out, and the centre too.", "Densities of states are of both spins, and are converged to about 5%, except beside narrow peaks and in dips. Those at the Fermi level are averaged over about 0.1 eV, so beside a steep edge they take in its tail.", "The rest of the states lies in shells that aren't named, such as most elements' outer s, or in no orbital, as between the atoms. Most metals' empty p shells aren't projected on, so their neighbours' counts and shares take in part of that weight.", "The d shell of La is wide enough to take in part of the neighbours' states, so its weight in the filled states and at the Fermi level can be too high.", "The f shell of La is empty in the free atom, so its count is mixed in from other states, and its weight in the filled states and at the Fermi level depends much on the projection.", "These states are calculated without spin–orbit coupling, which would split Au 5d."], "values": {"filled_shells": {"La 5d": {"electrons_per_atom": 2.3, "centre_eV": -2.62, "lower_mark_eV": -7.4, "upper_mark_eV": -0.4}, "La 4f": {"electrons_per_atom": 0.2, "centre_eV": -1.88, "lower_mark_eV": -5.4, "upper_mark_eV": -0.2}, "Au 5d": {"electrons_per_atom": 9.5, "centre_eV": -5.22, "lower_mark_eV": -6.5, "upper_mark_eV": -3.8}, "Ga 4s": {"electrons_per_atom": 1.1, "centre_eV": -6.54, "lower_mark_eV": -9.4, "upper_mark_eV": -2.2}, "Ga 4p": {"electrons_per_atom": 2.0, "centre_eV": -3.33, "lower_mark_eV": -7.8, "upper_mark_eV": -0.9}}, "states_at_the_fermi_level_per_eV_per_atom": 0.37, "mean_states_per_eV_per_atom_in_ranges_from_the_fermi_level": {"−1.5 to 0 eV": 0.41, "−0.3 to 0 eV": 0.33, "0 to 0.3 eV": 0.4, "0 to 1.5 eV": 0.46}, "shares_at_the_fermi_level_percent": {"La 5d": 38, "Ga 4p": 34, "Ga 4s": 10, "La 4f": 6, "Au 5d": 4, "the rest": 8}, "states_at_the_fermi_level_per_eV_per_atom_of_its_element": {"La 5d": 0.66, "La 4f": 0.095, "Au 5d": 0.094, "Ga 4s": 0.06, "Ga 4p": 0.2}}, "structure": {"cell": {"a": 4.383, "b": 10.158, "c": 12.896}, "sites": [["La", "2a", 0, 0, 0], ["La", "4i", 0, 0, 0.3214], ["Au", "4h", 0, 0.2269, 0.5], ["Ga", "2d", 0.5, 0, 0.5], ["Ga", "8l", 0, 0.2703, 0.1381], ["Ga", "8l", 0, 0.3727, 0.3313]], "relaxed_in": "r²SCAN", "starting_structure": "a calculated one from the Alexandria database"}, "ground_state": {"method": "r²SCAN", "program": "our DFT code", "energy_above_hull_meV_per_atom": 82, "magnetic_order": "none"}, "notes_on_the_results": {"notes": ["Within 1.5 eV of the Fermi level the density of states, per eV and atom and averaged over about 0.1 eV, is highest (0.82) at the upper end of that range. Within 1.5 eV of the Fermi level it is lowest (0.29) at +0.45 eV."]}, "run_times": {"this_property": ["Our DFT code, r²SCAN single point with density of states (14 atoms, 9×9×9 k-mesh, 16×16×16 k-mesh for the density of states): 81 s on 16 vCPUs (AMD EPYC)."]}}